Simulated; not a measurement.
{"formula": "BaMgCoF6", "space_group": "C2/c", "property": "surface energy and band edges", "of": {"face": "(1 1 0)", "termination": "half a plane of Ba2F4, with MgCo at 1.54 Å beneath it as cut"}, "method": {"name": "r²SCAN+U (U = 2.3 eV on Co) on a slab", "program": "dft"}, "notes": ["The cut leaves half of one plane on each side, and a face that ends in a whole plane can have very different values.", "The cut breaks 6.7 Ba–F (2.61 Å), 3.4 Co–F (2.05 Å) and 3.4 Mg–F (1.99 Å) bonds per nm², for the two new faces together.", "The slab is bare and stoichiometric. A learned potential (PET-OMat) chose its cut and starting positions, from which r²SCAN+U relaxed it.", "The remaining notes are on the crystal's structure and ground state.", "The crystal's structure is within 0.1 Å of space group P-31c.", "In our tests on five chlorides and bromides, the gap in r²SCAN with a U was up to 1.5 eV too narrow. We have tested no fluoride, whose gap may be several eV too narrow.", "r²SCAN+U can choose the wrong magnetic order, or give one to a crystal that really has none.", "With a U, an order of the d orbitals can distort a crystal far more than it really does."], "caution": "Some of these results are doubtful; see the notes after them.", "values": {"surface_energy_J_per_m2": null, "ionisation_energy_eV": null, "electron_affinity_eV": null}, "structure": {"cell": {"a": 5.33, "b": 9.277, "c": 11.127, "beta": 90.07}, "sites": [["Ba", "4a", 0, 0, 0], ["Mg", "4e", 0, 0.3344, 0.25], ["Co", "4e", 0, 0.667, 0.25], ["F", "8f", 0.1167, 0.4964, 0.3524], ["F", "8f", 0.1815, 0.1906, 0.3508], ["F", "8f", 0.1936, 0.1864, 0.8503]], "relaxed_in": "r²SCAN+U (U = 2.3 eV on Co)", "starting_structure": "a calculated one from the Alexandria database", "slab": {"atoms": 54, "thickness_A": 13.9, "surface_cell": {"a": 5.33, "b": 11.13, "gamma": 89.9}}}, "ground_state": {"method": "r²SCAN+U", "program": "dft", "energy_above_hull_meV_per_atom": 30, "magnetic_order": "ferromagnetic", "kind_of_order_is_decided_in_this_method": false}, "notes_on_the_results": {"notes": ["More than 3.5 Å below the face, neighbouring atoms move 0.5 Å against each other as the slab relaxes, so it may no longer be a piece of this crystal. So its figures are unreliable, and none is given as a value.", "In the slab, the orbitals that have a U started from the crystal's own filling. The free atoms were slightly shaken. Some or all of the outer Co ions ended in another filling than the crystal's. The outer ions' other fillings weren't searched, and one may lie lower.", "The remaining notes are on the crystal's structure and ground state.", "The crystal's relaxation began in space group P-31c with 18 atoms in the primitive cell, and didn't keep that symmetry.", "The magnetic order is undecided, since the lowest states are too close to rank with confidence."], "on_the_method": {"known_error": "None applies, since it gives no value."}}, "run_times": {"this_property": ["The learned potential PET-OMat, first guess at the structure, which DFT may not use (18 atoms): 12 s on 4 vCPUs (AMD EPYC).", "The learned potential PET-OMat, screening and relaxations of candidate slabs, 4 runs: from 57 s (at most 96 atoms, 1 face) to 7.2 min (at most 200 atoms, 3 faces) on 16 vCPUs, summing to 14 min.", "r²SCAN+U relaxation in a fixed cell, 11 runs (spin-polarised): from 32 s (18 atoms, 48 k-points, 5 steps) to 16 min (54 atoms, 8 k-points, cell with vacuum, 18 steps) on 16 vCPUs (AMD EPYC), summing to 72 min.", "r²SCAN+U single point, 14 runs (spin-polarised): from 12 s (18 atoms, 56 k-points) to 12 min (90 atoms, 8 k-points, cell with vacuum) on 16 vCPUs, summing to 36 min.", "r²SCAN+U single point, 2 runs (18 atoms, 48 k-points, spin-polarised): 33 to 46 s each on 4 vCPUs (AMD EPYC).", "r²SCAN+U single point with band energies, 3 runs (90 atoms, 8 k-points, bands at 22 k-points, spin-polarised, cell with vacuum): 5.9 to 7.6 min each on 16 vCPUs (AMD EPYC), summing to 21 min.", "r²SCAN+U single point with band energies, 2 runs (18 atoms, bands at 1 k-point, spin-polarised): 17 s (24 k-points) and 18 s (30 k-points) on 4 vCPUs (AMD EPYC).", "HSE06 single point (18 atoms, 24 k-points, spin-polarised): 41 s on 16 vCPUs (AMD EPYC).", "HSE06 single point, 3 runs (54 atoms, 3 k-points, spin-polarised, cell with vacuum): 74 min to 1.8 h each on 16 vCPUs (AMD EPYC), summing to 4.5 h.", "Together these used 111 vCPU-hours.", "These runs were for 5 cuts of its faces together."]}}